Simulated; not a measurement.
{"material": "amorphous SiO₂/largely crystalline HfO₂ with an oxide layer of 50% Ce and 50% Yb, at 3.6×10¹⁴ cations/cm²", "family": "thinner and thicker dipole layers between amorphous silica and largely crystalline hafnia", "design": {"dopant": "Ce", "codopant": "Yb", "share": 50, "cations": 4}, "added_cations_1e14_per_cm2": {"Ce": 1.81, "Yb": 1.81}, "method": "Learned potentials made this structure. NEP89 quenched the two films, and PET-MAD relaxed them, and then, with every mass set to 25 u, melted the middle of the stack at 5000 K, held it at 3200 K for 4.5 ps, cooled it to 1400 K in 9 ps and then to 100 K, and relaxed it. r²SCAN in VASP at 420 eV (PAW, Γ point, dipole correction) then relaxed it for up to 12 steps, towards 0.12 eV/Å. Atoms tagged 0 stayed where the potentials put them, and those tagged 2 moved as one body. A threshold shift is the vacuum step of a blank, which is the same stack with a layer of HfO₂, less this stack's. The learned potential is poor for open 4f shells, so it melted Lu in place of Yb, and only the DFT relaxation tells the two apart. There Yb is trivalent, with its 4f electrons held in the core, so their levels are left out of the gap. Our DFT code has no PAW file of Eu, Gd or Yb with 4f in the core, so VASP calculated these cells. The undoped ones are our DFT code's. The blank's layer has as many cations as this one. What HSE06 adds to the blank is taken from a blank with eight. No cell was tested for whether bonds still join the silica to the hafnia.", "check_against_measurements": "At this dose the method failed its check. With La, Al and Y, mean shifts from the blank were 0.165 V off, where predicting no shift gives 0.166, though the three came out in the measured order. From the stack with no layer, which wasn't the check's zero, they were 0.05 V off. The measured values were interpolated or scaled from other doses, and the other elements and quantities are unchecked at this one. No measured shift was compared for Ce. No measured shift was compared for Yb.", "limits": "There is no silicon channel, gate metal or fixed charge, and the layer was put at the interface by hand. The potentials have no explicit long-range electrostatics. PET-MAD's energies favour large dipoles more than r²SCAN's do, so it probably exaggerates differences between layers. The slab's free faces can set its gap. The melt's height is fixed by an assumed volume for each oxide, which the added thickness mostly repeats.", "note": "This is one small glass. Its step scatters from glass to glass by 0.6 to 1.2 V, depending on the layer, so only the mean of many is a prediction. A state's shares are of its weight inside VASP's PAW spheres, and another division would give other shares.", "zero_of_the_shifts": "The blank only adds HfO₂ to HfO₂, which should shift nothing, yet its vacuum step lies 0.21 ± 0.05 V from that of the stack with no layer, for an unknown cause. So the zero of these shifts is unsure by about that much, and those from the blank were mostly more negative than the measured ones.", "threshold_shift_of_all_cells_V": {"mean": -0.228, "standard_error": 0.074, "cells": 122, "mean_from_the_stack_with_no_layer": -0.015}, "r2SCAN": {"vacuum_step_hafnia_less_silica_eV": -0.834, "slab_gap_eV": 1.815, "highest_filled_state_shares": {"Si": 0.0, "O": 0.9, "Hf": 0.08, "Yb": 0.0, "Ce": 0.02}, "lowest_empty_state_shares": {"Si": 0.0, "O": 0.01, "Hf": 0.0, "Yb": 0.0, "Ce": 0.99}, "threshold_shift_V": -0.318, "largest_force_left_eV_per_angstrom": 0.103, "dopants": {"Ce": {"effective_coordination_number": 5.58, "oxygen_bond_angstrom": 2.26, "share_of_its_oxygens_on_Si": 0.17, "share_of_its_oxygens_on_Hf": 0.83}, "Yb": {"effective_coordination_number": 5.35, "oxygen_bond_angstrom": 2.217, "share_of_its_oxygens_on_Si": 0.36, "share_of_its_oxygens_on_Hf": 0.73}}, "Si_O_Si_bridges": 42, "oxygens_on_one_Si": 12, "O_O_bonds": 0}, "structure_from_the_learned_potentials": {"cell_angstrom": [10.5, 10.5, 28.0], "elements": "Si O O O O Si O Si O O O O O O O O Si O O O O Si Si O Si Si Si Si O O O O O O O O O Si O O O Si Si O O O Si O Si Si Si Si O O Si O O O O O O O Si Si O O Si Si O Si O O Hf O O O Hf O O Hf O Hf Hf Hf O O O Hf Hf Hf O O O O O O O O O O O Hf O Hf Hf O O O Hf Hf O Hf O Hf O O O O O Hf Hf O O O O O Hf O O O O Hf Hf O Hf O O O O O O O Hf Hf O O O O O Yb O Ce Yb Ce O", "tags": "11111001100110100000000001110111011111111100100110011011011010110000000121211111112121121212121212212222112111111121222221222111221221112222122211111111111", "positions_angstrom": [[2.911, 0.654, 11.2], [5.446, 1.367, 12.999], [8.973, 9.066, 10.327], [3.858, 10.478, 15.084], [5.01, 3.829, 13.363], [8.188, 0.898, 6.891], [1.486, 5.811, 5.242], [4.918, 2.631, 12.165], [0.207, 9.18, 12.468], [5.612, 6.841, 7.239], [10.018, 4.666, 8.502], [9.485, 3.913, 11.179], [9.334, 6.975, 12.012], [2.063, 1.444, 7.862], [8.089, 9.258, 12.716], [3.98, 1.221, 5.914], [5.26, 0.381, 6.485], [0.76, 6.857, 7.558], [5.217, 0.581, 8.085], [10.128, 4.132, 5.995], [8.543, 2.496, 7.218], [6.962, 6.324, 8.038], [1.515, 7.2, 6.152], [6.756, 0.891, 6.079], [4.861, 9.972, 9.193], [2.071, 4.816, 10.97], [10.488, 2.736, 10.639], [8.24, 10.079, 14.122], [9.312, 0.175, 5.917], [1.436, 5.028, 12.46], [3.699, 4.994, 10.711], [5.831, 5.828, 11.968], [3.102, 7.544, 6.365], [10.452, 1.671, 11.878], [8.781, 6.103, 19.098], [4.233, 10.479, 10.568], [6.298, 9.41, 9.794], [1.297, 9.939, 13.427], [1.75, 0.263, 10.144], [10.324, 1.723, 9.327], [6.221, 5.542, 9.356], [4.064, 6.975, 15.03], [1.259, 4.335, 5.956], [4.125, 8.691, 8.5], [1.461, 5.858, 9.852], [7.865, 5.227, 7.172], [2.407, 1.551, 6.232], [8.705, 1.119, 13.843], [9.301, 8.578, 11.844], [0.943, 5.465, 8.379], [9.067, 4.085, 7.251], [7.79, 9.16, 9.212], [6.483, 3.323, 15.781], [0.387, 9.993, 7.782], [10.137, 1.81, 13.469], [1.474, 3.381, 10.421], [1.448, 0.438, 5.536], [9.303, 9.291, 15.062], [2.806, 5.963, 15.029], [7.754, 7.709, 8.47], [5.678, 3.379, 10.921], [8.077, 10.421, 8.237], [5.351, 4.988, 10.641], [6.025, 5.182, 13.46], [0.643, 8.482, 5.599], [5.111, 9.277, 6.16], [0.287, 9.986, 6.158], [4.492, 8.036, 7.043], [2.027, 2.975, 5.498], [0.948, 0.635, 8.783], [1.867, 4.512, 7.459], [5.491, 6.0, 14.816], [8.509, 9.62, 21.219], [5.995, 2.559, 18.94], [4.628, 9.613, 22.705], [3.399, 2.621, 19.15], [4.817, 7.924, 18.433], [2.523, 2.786, 15.115], [3.588, 1.081, 17.158], [0.083, 7.821, 15.472], [6.033, 9.63, 18.784], [2.617, 9.782, 16.628], [0.674, 0.858, 22.316], [1.507, 4.476, 14.803], [7.394, 0.871, 20.936], [0.997, 4.21, 16.727], [3.94, 7.894, 16.452], [5.926, 0.866, 22.33], [4.726, 4.264, 18.666], [3.266, 6.104, 21.225], [6.468, 7.61, 17.266], [1.819, 9.606, 22.743], [0.835, 6.039, 18.782], [4.628, 6.108, 22.707], [3.98, 6.151, 19.008], [1.821, 6.103, 22.744], [10.411, 6.017, 14.545], [7.074, 6.12, 22.757], [1.824, 2.605, 22.743], [1.635, 9.005, 14.716], [4.678, 4.364, 20.742], [0.677, 7.857, 22.32], [4.675, 0.861, 20.744], [0.676, 4.356, 22.319], [9.544, 5.15, 12.785], [8.7, 1.058, 17.099], [4.632, 2.616, 22.698], [8.829, 4.21, 17.0], [7.422, 2.649, 17.468], [10.156, 7.587, 18.654], [3.926, 3.731, 16.944], [10.037, 0.984, 18.558], [2.644, 10.262, 12.543], [10.173, 4.447, 18.554], [9.921, 0.87, 20.732], [0.736, 2.697, 18.808], [9.926, 7.865, 20.736], [4.679, 7.856, 20.747], [9.879, 9.62, 22.69], [5.925, 4.366, 22.332], [8.512, 6.12, 21.225], [9.164, 7.379, 16.848], [7.397, 7.868, 20.939], [7.074, 2.617, 22.752], [7.071, 9.617, 22.749], [6.152, 0.995, 16.974], [2.17, 2.607, 17.365], [1.144, 0.662, 17.273], [2.148, 0.856, 20.928], [9.88, 6.114, 22.698], [8.756, 2.636, 19.123], [8.51, 2.62, 21.221], [3.264, 9.607, 21.226], [7.644, 5.048, 13.664], [4.931, 0.846, 18.646], [9.138, 9.575, 18.898], [9.923, 4.368, 20.736], [2.152, 7.855, 20.935], [7.396, 4.373, 20.941], [2.148, 4.356, 20.93], [6.474, 4.859, 17.976], [9.882, 2.616, 22.692], [5.927, 7.863, 22.334], [3.264, 2.608, 21.221], [3.448, 9.484, 18.653], [3.408, 2.144, 11.653], [1.035, 8.367, 17.167], [0.762, 0.813, 14.085], [6.816, 9.91, 14.864], [7.47, 9.667, 17.14], [4.231, 7.917, 13.764], [4.762, 2.194, 15.379], [5.041, 9.786, 13.573], [7.49, 5.823, 16.495], [10.271, 3.365, 13.931]]}, "structure_after_r2SCAN": {"cell_angstrom": [10.5, 10.5, 28.0], "elements": "Si O O O O Si O Si O O O O O O O O Si O O O O Si Si O Si Si Si Si O O O O O O O O O Si O O O Si Si O O O Si O Si Si Si Si O O Si O O O O O O O Si Si O O Si Si O Si O O Hf O O O Hf O O Hf O Hf Hf Hf O O O Hf Hf Hf O O O O O O O O O O O Hf O Hf Hf O O O Hf Hf O Hf O Hf O O O O O Hf Hf O O O O O Hf O O O O Hf Hf O Hf O O O O O O O Hf Hf O O O O O Yb O Ce Yb Ce O", "tags": "11111001100110100000000001110111011111111100100110011011011010110000000121211111112121121212121212212222112111111121222221222111221221112222122211111111111", "positions_angstrom": [[2.912, 0.625, 11.18], [5.554, 1.144, 12.757], [9.072, 9.002, 10.207], [4.022, 10.162, 14.832], [5.2, 3.602, 13.246], [8.188, 0.898, 6.891], [1.486, 5.811, 5.242], [5.014, 2.467, 12.025], [0.287, 9.062, 12.311], [5.612, 6.841, 7.239], [10.018, 4.666, 8.502], [9.532, 3.837, 11.116], [9.446, 6.844, 11.892], [2.063, 1.444, 7.862], [8.141, 9.097, 12.521], [3.98, 1.221, 5.914], [5.26, 0.381, 6.485], [0.76, 6.857, 7.558], [5.217, 0.581, 8.085], [10.128, 4.132, 5.995], [8.543, 2.496, 7.218], [6.962, 6.324, 8.038], [1.515, 7.2, 6.152], [6.756, 0.891, 6.079], [4.861, 9.972, 9.193], [2.134, 4.721, 10.891], [10.533, 2.68, 10.581], [8.292, 9.903, 13.93], [9.312, 0.175, 5.917], [1.501, 4.864, 12.387], [3.753, 4.9, 10.63], [5.936, 5.641, 11.892], [3.102, 7.544, 6.365], [10.545, 1.588, 11.792], [9.021, 5.75, 18.766], [4.235, 10.451, 10.559], [6.315, 9.411, 9.799], [1.336, 9.806, 13.315], [1.762, 0.247, 10.116], [10.303, 1.7, 9.272], [6.236, 5.494, 9.305], [4.191, 6.714, 14.818], [1.259, 4.335, 5.956], [4.125, 8.691, 8.5], [1.502, 5.819, 9.844], [7.865, 5.227, 7.172], [2.407, 1.551, 6.232], [8.728, 0.958, 13.666], [9.395, 8.444, 11.697], [0.943, 5.465, 8.379], [9.067, 4.085, 7.251], [7.808, 9.156, 9.197], [6.732, 2.999, 15.523], [0.387, 9.993, 7.782], [10.171, 1.667, 13.372], [1.52, 3.308, 10.309], [1.448, 0.438, 5.536], [9.38, 9.089, 14.823], [2.949, 5.689, 14.812], [7.754, 7.709, 8.47], [5.71, 3.24, 10.759], [8.077, 10.421, 8.237], [5.397, 4.863, 10.556], [6.165, 4.969, 13.36], [0.643, 8.482, 5.599], [5.111, 9.277, 6.16], [0.287, 9.986, 6.158], [4.492, 8.036, 7.043], [2.027, 2.975, 5.498], [0.948, 0.635, 8.783], [1.867, 4.512, 7.459], [5.616, 5.774, 14.693], [8.776, 9.258, 20.902], [6.224, 2.216, 18.655], [4.896, 9.251, 22.389], [3.639, 2.282, 18.85], [5.018, 7.588, 18.19], [2.701, 2.526, 14.845], [3.815, 0.737, 16.9], [0.19, 7.645, 15.269], [6.244, 9.276, 18.5], [2.835, 9.463, 16.394], [0.942, 0.497, 21.999], [1.672, 4.193, 14.619], [7.661, 0.509, 20.619], [1.229, 3.878, 16.525], [4.081, 7.624, 16.229], [6.193, 0.504, 22.013], [4.969, 3.915, 18.376], [3.534, 5.742, 20.908], [6.622, 7.252, 17.008], [2.087, 9.244, 22.427], [1.053, 5.722, 18.464], [4.896, 5.746, 22.39], [4.21, 5.791, 18.722], [2.088, 5.742, 22.427], [10.53, 5.826, 14.448], [7.341, 5.758, 22.441], [2.091, 2.243, 22.426], [1.726, 8.82, 14.541], [4.946, 4.002, 20.425], [0.944, 7.495, 22.004], [4.942, 0.499, 20.427], [0.943, 3.995, 22.003], [9.664, 5.042, 12.714], [8.931, 0.71, 16.824], [4.899, 2.254, 22.382], [9.077, 3.867, 16.727], [7.661, 2.309, 17.199], [10.375, 7.259, 18.383], [4.169, 3.369, 16.663], [10.266, 0.648, 18.271], [2.676, 10.177, 12.469], [10.433, 4.101, 18.27], [10.189, 0.509, 20.416], [0.969, 2.34, 18.53], [10.193, 7.503, 20.42], [4.946, 7.494, 20.43], [10.146, 9.258, 22.374], [6.192, 4.004, 22.015], [8.779, 5.758, 20.908], [9.262, 7.245, 16.625], [7.664, 7.506, 20.622], [7.342, 2.256, 22.435], [7.338, 9.256, 22.432], [6.399, 0.666, 16.732], [2.395, 2.252, 17.1], [1.374, 0.332, 17.008], [2.415, 0.494, 20.611], [10.147, 5.752, 22.381], [8.999, 2.281, 18.826], [8.777, 2.259, 20.904], [3.532, 9.245, 20.91], [7.785, 4.902, 13.578], [5.174, 0.502, 18.364], [9.348, 9.249, 18.646], [10.19, 4.006, 20.419], [2.419, 7.493, 20.618], [7.664, 4.011, 20.624], [2.415, 3.994, 20.613], [6.72, 4.488, 17.72], [10.149, 2.254, 22.376], [6.195, 7.502, 22.017], [3.532, 2.246, 20.905], [3.673, 9.157, 18.435], [3.436, 2.104, 11.634], [1.205, 8.074, 16.933], [0.763, 0.646, 14.006], [6.866, 9.684, 14.641], [7.701, 9.293, 16.908], [4.333, 7.647, 13.536], [4.994, 1.859, 15.153], [5.137, 9.509, 13.272], [7.749, 5.517, 16.293], [10.341, 3.215, 13.834]]}, "run_times": ["melt and quench of 2 cells with the learned potential PET-MAD, 64 runs (155 atoms): 1,972 to 4,486 s each on 4 vCPUs (AMD EPYC, Intel Xeon).", "r²SCAN relaxation in VASP, 128 runs (155 atoms): 1,279 to 12,850 s each on 16 vCPUs (AMD EPYC, Intel Xeon).", "HSE06 single point in VASP, 4 runs (155 atoms): 1,274 to 2,523 s each on 16 vCPUs (AMD EPYC, Intel Xeon)."]}